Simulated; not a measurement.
{"formula": "Sn2Sb2Te5", "space_group": "P-3m1", "property": "spin–orbit splittings at the band edges", "method": {"name": "r²SCAN with spin–orbit coupling", "program": "dft", "known_error": "In our tests on 11 semiconductors with no atom heavier than tellurium, r²SCAN's split-off energies were typically 5% under the measured ones (in Carrier and Wei, arXiv:cond-mat/0403409), while its gaps are usually too narrow, and its spin splittings have had only one test against measurement (Sakano et al., arXiv:1205.3005)."}, "notes": ["The bands, and so the gap, were made self-consistent with spin–orbit coupling, with no atom moved.", "The remaining notes are on the crystal's structure and ground state.", "Without spin–orbit coupling, a narrow gap in r²SCAN+rVV10 of a compound of Sb, Te, Hg or Tl can be too wide as well as too narrow.", "With spin–orbit coupling a gap in r²SCAN+rVV10 is usually too narrow, so it needn't be nearer the real one than the gap without."], "values": {"r²SCAN_gap_without_the_coupling_eV": 0.32, "r²SCAN_gap_with_the_coupling_eV": 0.0}, "structure": {"cell": {"a": 4.369, "c": 17.587}, "sites": [["Sn", "2d", "1/3", "2/3", 0.1076], ["Sb", "2c", 0, 0, 0.3246], ["Te", "1a", 0, 0, 0], ["Te", "2d", "1/3", "2/3", 0.4179], ["Te", "2d", "1/3", "2/3", 0.7872]], "relaxed_in": "r²SCAN+rVV10", "starting_structure": "a calculated one, made by putting other elements into a structure from the Materials Project or the Crystallography Open Database and relaxing it with the learned potential PET-OMat"}, "ground_state": {"method": "r²SCAN+rVV10", "program": "dft", "energy_above_hull_meV_per_atom": 2, "magnetic_order": "none"}, "notes_on_the_results": {"notes": ["With the coupling any gap is under 0.05 eV in this functional, so there are no band edges to tell of.", "HSE06 with the coupling keeps a gap, of 0.12 eV."]}, "run_times": {"this_property": ["r²SCAN single point, 2 runs (9 atoms): 7 s (36 k-points) and 11 s (225 k-points) on 4 vCPUs (AMD EPYC).", "r²SCAN single point with band energies, 4 runs (9 atoms, 98 k-points): from 10 s (bands at 14 k-points) to 19 s (bands at 72 k-points) on 4 vCPUs (AMD EPYC), summing to 56 s.", "r²SCAN+SOC single point with band energies (9 atoms, 72 k-points, with a search for the band edges over many further k-points): 12 s on 16 vCPUs (AMD EPYC).", "Together these used 8.1 vCPU-minutes."]}}